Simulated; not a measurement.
{"formula": "BaSrCdAs2", "space_group": "Cmc2_1", "property": "band gap", "method": {"name": "HSE06, without phonons or spin–orbit coupling, but for the values that name the coupling", "program": "dft", "known_error": "In our tests on 150 semiconductors to which it gave 1 to 4 eV, HSE06 missed the measured gap by 0.3 eV on average, and was up to about 1 eV too narrow in ionic ones."}, "notes": ["In our tests on 16 gaps under 4 eV, HSE06 with the coupling was 0.2 eV narrower than measured on average, and it can be 1 eV narrower in an ionic crystal."], "values": {"band_gap_eV": 1.25, "gap_type": "direct", "valence_top_at": "Γ", "conduction_bottom_at": "Γ", "least_direct_gap_eV": 1.25, "band_gap_with_spin_orbit_eV": 1.2}, "structure": {"cell": {"a": 4.53, "b": 17.587, "c": 7.545}, "sites": [["Ba", "4a", 0, 0.2022, 0], ["Sr", "4a", 0, 0.0304, 0.3249], ["Cd", "4a", 0, 0.4063, 0.1664], ["As", "4a", 0, 0.1684, 0.5716], ["As", "4a", 0, 0.441, 0.5331]], "relaxed_in": "r²SCAN+rVV10", "starting_structure": "a calculated one, made by putting other elements into a structure from the Materials Project or the Crystallography Open Database and relaxing it with the learned potential PET-OMat"}, "ground_state": {"method": "r²SCAN+rVV10", "program": "dft", "energy_above_hull_meV_per_atom": 0, "band_gap_eV": 0.98, "magnetic_order": "none"}, "notes_on_the_results": {"notes": ["The gap with spin–orbit coupling is HSE06's, less the 0.05 eV that the coupling takes from the gap in r²SCAN on this structure."]}, "run_times": {"this_property": ["HSE06 single point with band energies (10 atoms, 48 k-points, bands at 3 k-points): 25 s on 16 vCPUs (AMD EPYC).", "r²SCAN single point, 2 runs (10 atoms): 6 s (36 k-points) and 29 s (160 k-points) on 4 vCPUs (AMD EPYC).", "r²SCAN single point with band energies, 2 runs (10 atoms, 36 k-points): 15 s (bands at 4 k-points) and 40 s (bands at 62 k-points) on 4 vCPUs (AMD EPYC).", "r²SCAN+SOC single point with band energies (10 atoms, 36 k-points, with a search for the band edges over many further k-points): 58 s on 16 vCPUs (AMD EPYC).", "Together these used 28 vCPU-minutes.", "Of these, the runs added for a study of the band edges with spin–orbit coupling (methods run: r²SCAN, r²SCAN+SOC) used 21 vCPU-minutes.", "A calculation may also rest on runs that weren't added for it."]}}